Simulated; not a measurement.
{"formula": "RhSbP", "space_group": "P2_1/c", "property": "large polarons", "method": {"name": "r²SCAN, by Fröhlich's model and Feynman's solution of it, from the band masses, the Born charges and the vibrations at Γ", "program": "dft", "known_error": "In our tests on six simple semiconductors and halides, the electrons' coupling lay within 20% of the value that follows from measurements in five (listed by Devreese, arXiv:cond-mat/0004497) and was half of it in CuCl (whose measured phonon we took from memory), and holes, edges of d or f bands and compounds of Pb, Bi or Po weren't tested."}, "notes": ["Spin–orbit coupling is left out. Where an edge is made of the levels of Sb, other than s levels, it can change that carrier's mass severalfold, and the other values change with the mass.", "Masses are in electron masses, at the polar phonons' energy from each band edge, and α is the Fröhlich coupling. The model leaves out short-range forces, which can trap a carrier whatever its α.", "Here k is in the reciprocal vectors of the cell that is given."], "caution": "Some of these results are doubtful; see the notes after them.", "structure": {"cell": {"a": 6.239, "b": 6.199, "c": 6.256, "beta": 113.52}, "sites": [["Rh", "4e", 0.2058, 0.0158, 0.2032], ["Sb", "4e", 0.3421, 0.6237, 0.1402], ["P", "4e", 0.1488, 0.1364, 0.8273]], "relaxed_in": "r²SCAN", "starting_structure": "a calculated one from the Alexandria database"}, "values": {"electron_frohlich_coupling": null, "electron_polaron_binding_meV": null, "electron_polaron_mass_m_e": null, "hole_frohlich_coupling": 0.136, "hole_polaron_binding_meV": 4.4, "hole_polaron_mass_m_e": 0.31, "mean_longitudinal_polar_phonon_meV": 32}, "ground_state": {"method": "r²SCAN", "program": "dft", "energy_above_hull_meV_per_atom": 0, "magnetic_order": "none"}, "notes_on_the_results": {"notes": ["ε∞ is 23.07 and ε₀ is 31.4, and 1/ε∞ − 1/ε₀, as a mean over directions, is 0.0116. The longitudinal polar modes that screen most lie between 25 and 49 meV.", "Electrons, at the zone-boundary point k = (0.5, 0, 0): the conductivity mass is 0.91, and α uses ⟨√m⟩² = 1.3. Summed over the polar modes, α is 0.27, and with a mean phonon of 32 meV the length √(ħ/2mω) is 9.7 Å. The polaron is bound by 8.6 meV, and its mass is 0.97. With the band's anisotropy, the coupling is taken to add to the polaron's mass as α = 0.38 would in a round band. By direction and band, the masses run from about 0.36 to 3.9 or more, so one mass stands for them only roughly. None of these numbers for the electrons counts as a value, since in r²SCAN another valley at a point near k = (0.45, 0.45, −0.48), or a flat stretch of the band, lies within 0.05 eV of their edge, and the model leaves that out.", "Holes, at a point near k = (0.41, 0.49, −0.56): the conductivity mass is 0.31, and α uses ⟨√m⟩² = 0.32, over 2 bands. Summed over the polar modes, α is 0.14, and with a mean phonon of 32 meV the length √(ħ/2mω) is 19.3 Å. The polaron is bound by 4.4 meV, and its mass is 0.31. By direction and band, the masses run from about 0.14 to 0.58 or more, so one mass stands for them only roughly. Another valley at a point near k = (0.43, 0, −0.33), 0.06 eV further from the gap, is left out.", "With so narrow a calculated gap, ε∞ and a light band's mass can be far off, and the polarons' values with them.", "The remaining notes are on the crystal's structure and ground state.", "Without spin–orbit coupling, a narrow gap in r²SCAN of a compound of Sb, Te, Hg or Tl can be too wide as well as too narrow."]}, "run_times": {"this_property": ["r²SCAN DFPT Γ-point phonons, permittivity and Born charges with their ground state (12 atoms, 180 k-points, 900-point k-mesh for the density and further k-points of its own for the field's response): 3.4 min on 16 vCPUs (AMD EPYC).", "r²SCAN single point with band energies, 2 runs (12 atoms, 5×5×5 k-mesh): 10 s (bands at 105 k-points) and 12 s (bands at 393 k-points) on 16 vCPUs (AMD EPYC).", "r²SCAN single point with band energies, 6 runs (12 atoms, 5×5×5 k-mesh): from 22 s (bands at 10 k-points) to 28 s (bands at 20 k-points) on 4 vCPUs (Intel Xeon), summing to 2.5 min.", "Together these used 71 vCPU-minutes."]}}